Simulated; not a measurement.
{"formula": "Ti4C3Bi", "space_group": "R-3m", "property": "relaxed structure and formation energy", "method": {"name": "r²SCAN", "program": "our DFT code", "known_error": "On alloys and other crystals with few anions or none in our tests, it missed measured formation enthalpies by 0.05 eV per atom and volumes by 1.5% on average. Its competing phases and elements may have used any of our builds. Put on one zero, their energies agreed within 0.13 meV per atom in nine of ten, but about one magnetic run in fifty ended in another state."}, "notes": ["A learned potential took the relaxation's first steps, and DFT finished it. No distortion of lower symmetry was looked for, except any that an order of spins or orbitals brings, so the crystal may be unstable against one.", "The values with spin–orbit coupling rest on a further run, with no atom moved and the spins started along c. All the others leave it out. In our tests on six compounds, our DFT code and VASP differed by 0.01 eV per atom on average in the coupling's effect on the formation energy.", "The hull is built from a list of measured and predicted phases of these elements, in the same method. Most of those were relaxed by a learned potential and then loosely by DFT, which in a few left the potential's cell as it was.", "In our tests the cohesive energies of 22 transition metals missed by 0.4 eV per atom on average, and a compound carries its elements' errors in proportion.", "Without spin–orbit coupling, which lowers free atoms of Tl, Pb, Bi and Po, the cohesive energy is too high.", "The states at the Fermi level are averaged over about 0.1 eV.", "A label such as Ti1 counts that element's sites, in the structure's order.", "The formation energy is relative to ω-Ti (lower in r²SCAN than its usual form), graphite and rhombohedral Bi.", "Our list of phases has no other structure of this formula, so none was compared."], "caution": "Some of these results are doubtful; see the notes after them.", "structure": {"cell": {"a": 3.171, "c": 36.133}, "sites": [["Ti", "6c", 0, 0, 0.0969], ["Ti", "6c", 0, 0, 0.3656], ["C", "3a", 0, 0, 0], ["C", "6c", 0, 0, 0.2632], ["Bi", "3b", 0, 0, 0.5]], "relaxed_in": "r²SCAN", "before_relaxation": {"source": "a calculated one, made by putting other elements into a structure from the Materials Project or the Crystallography Open Database and relaxing it with the learned potential PET-OMat", "space_group": "R-3m", "cell": {"a": 3.188, "c": 35.971}, "sites": [["Ti", "6c", 0, 0, 0.0972], ["Ti", "6c", 0, 0, 0.3655], ["C", "3a", 0, 0, 0], ["C", "6c", 0, 0, 0.2629], ["Bi", "3b", 0, 0, 0.5]]}}, "values": {"formation_energy_eV_per_atom": -0.778, "energy_above_hull_meV_per_atom": 67, "cohesive_energy_eV_per_atom": 6.26, "band_gap_eV": 0.0, "states_at_fermi_level_per_eV_per_atom": 0.47, "unenhanced_sommerfeld_coefficient_mJ_per_K2_per_mol_of_atoms": 1.1, "density_g_per_cm3": 6.91, "volume_Å3_per_atom": 13.11, "magnetic_order": "antiferromagnetic", "kind_of_order_is_decided_in_this_method": false, "net_moment_μB_per_formula_unit": 0.0, "formation_energy_with_spin_orbit_eV_per_atom": -0.766, "band_gap_with_spin_orbit_eV": 0.0, "states_at_fermi_level_with_spin_orbit_per_eV_per_atom": 0.49, "dimensions_of_bonding": 3, "is_polar": false, "nearest_neighbours_Å": {"Ti–C": 2.07, "Ti–Bi": 3.11}, "neighbours": {"Ti1": "3 C at 2.07 Å, 9 Ti (3 at 2.97 and 6 at 3.17 Å) and 3 Bi at 3.11 Å", "Ti2": "6 C (3 at 2.17 and 3 at 2.28 Å) and 12 Ti (6 at 2.97 and 6 at 3.17 Å) [TiC₆ octahedron]", "C1": "6 Ti at 2.17 Å", "C2": "6 Ti (3 at 2.07 and 3 at 2.28 Å)", "Bi": "6 Ti at 3.11 Å and 6 Bi at 3.17 Å [cuboctahedron]"}, "lowest_mixture_of_other_formulas": [{"formula": "Ti6C5", "space_group": "C2/m", "share_of_atoms": 0.688, "formation_energy_eV_per_atom": -0.984, "structure_is_from": "Alexandria"}, {"formula": "Ti2CBi", "space_group": "P2_1/m", "share_of_atoms": 0.25, "formation_energy_eV_per_atom": -0.673, "structure_is_by_analogy": true}, {"formula": "Bi", "share_of_atoms": 0.062}], "energy_above_that_mixture_meV_per_atom": 67}, "notes_on_the_results": {"notes": ["In a separate calculation of its elastic constants at 0 K, a strain lowered the structure's energy, so it came out mechanically unstable. These values are for it undistorted.", "Through its 3 C, Ti1 shares edges with 3 Ti, and corners with 9 Ti (Ti–C–Ti 100 to 171°). Through its 6 C, Ti2 shares edges with 12 Ti, and corners with 6 Ti (Ti–C–Ti 171 to 180°). That count leaves out Bi.", "The magnetic order is undecided, since the lowest states are too close to rank with confidence. DFT often gives a metal weak moments that the real one lacks, so this one's may not be real."]}, "run_times": {"relaxation_and_ground_state": ["The learned potential PET-MAD, first guess at the structure, which DFT may not use (8 atoms): 16 s on 4 vCPUs (Intel Xeon).", "Our DFT code, r²SCAN single point, 8 runs: from 4 s (8 atoms, 361 k-points, light settings) to 62 s (16 atoms, 200 k-points, spin-polarised, light settings) on 4 vCPUs, summing to 2.5 min.", "Our DFT code, r²SCAN single point, 5 runs (spin-polarised): from 5 s (8 atoms, 1,024 k-points) to 22 s (16 atoms, 200 k-points, light settings) on 16 vCPUs, summing to 60 s.", "Our DFT code, r²SCAN single point (8 atoms, 400 k-points, spin-polarised, light settings): 3 s on one H100 GPU.", "Our DFT code, r²SCAN relaxation, 2 runs (8 atoms, spin-polarised, 5 steps): 12 s (432 k-points) and 58 s (1,024 k-points) on 4 vCPUs.", "Our DFT code, r²SCAN single point with band energies (16 atoms, 512 k-points, bands at 125 k-points, spin-polarised): 4 s on one H100 GPU.", "Our DFT code, r²SCAN single point with density of states (16 atoms, 100 k-points, 800-point k-mesh for the density of states, spin-polarised): 19 s on 4 vCPUs (Intel Xeon 6975P-C).", "Our DFT code, r²SCAN+SOC single point with density of states (16 atoms, 100 k-points, 800-point k-mesh for the density of states): 12 s on one H100 GPU.", "Together these used 33 vCPU-minutes and 18 s of an H100."]}}